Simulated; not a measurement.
{"property": "capture of carriers at a defect's level", "host": "wurtzite GaN", "formula": "GaN", "space_group": "P6_3mc", "defect": "As on a site of N next to Cd on a site of Ga", "symbol": "As_N–Cd_Ga", "level": "(+3/+2)", "method": "Every value is calculated by DFT, and not measured, in our plane-wave PAW DFT code. Each is under its method's name: the screened hybrid HSE06; DD-r²SCAN, which is r²SCAN with a share of 1/ε∞ = 0.184 of unscreened exact exchange; the middle-range hybrid HISS; or plain r²SCAN, whose gap is too narrow. The cell has 156 sites, on r²SCAN's lattice, with one mean-value k-point and smooth cutoffs centred on 480 eV (HSE06 and HISS) and 510 eV (DD-r²SCAN and r²SCAN). Each charge's start came from a search of many sites, shapes and spins in r²SCAN and HSE06, on an earlier build. HSE06 relaxed those starts. To find two states that a downhill path joins, one charge's structure is then given the other charge and relaxed. Each method relaxed both states at those spins, and followed each along the line through the minima, with closed shells kept unpolarised. Lower electronic states were searched for at both minima's structures, and not at the other points. The points take a looser SCF tolerance than the default, which moved a test's energy by under 0.2 meV. Where the carrier leaves its orbital on the defect, the difference of the two curves is extended as a straight line. Levels have Kumagai and Oba's correction (Phys. Rev. B 89, 195205), and count from that method's own band edges. The ions beyond the cell are added, as a second vibration that a point charge displaces, to the relaxation energies, Huang–Rhys factors, light, barriers and cross-sections. Cross-sections follow Alkauskas, Yan and Van de Walle (Phys. Rev. B 90, 075202), on each method's anharmonic curves. All take HSE06's electron–phonon coupling with the bands within 26 meV of the edge, uncorrected for the cell's charge, and a point charge's Sommerfeld factor at HSE06's harmonic mean mass. That analysis is by our own code. There is no spin–orbit coupling, dispersion term, vibrational entropy or narrowing of the gap by vibrations.", "lab_check": {"result": "This kind missed most of the marks that were set before it was compared with measurements. Only its levels passed. The figures are HSE06's, mostly for Si, Ge and GaN, and no gate oxide or silicon nitride was checked.", "levels": "Passed in HSE06 and DD-r²SCAN, and missed in the other two. 55 of 57 were found, and missed by 0.13 eV on average (10% of the gap), and by up to 0.67. DD-r²SCAN's missed by 0.13, HISS's by 0.18 and r²SCAN's by 0.28. Differences within a host missed by 0.14 eV, which is 90% of their mean size, though those over 0.2 eV had the right sign in 93% of pairs. The only three in oxides (Ga₂O₃ and ZnO) were all about 0.4 eV too shallow (34 to 71% of their depth). HSE06's gaps of GaN and AlN are 8% too narrow, and the other hybrids' 5 to 16% too wide. Oxides' gaps may be further off.", "relaxation_energies": "Missed. 20 were too large by 0.17 eV on average (53% of the measured mean), as an offset and not a factor, and the other hybrids' were larger still. In GaN about 0.07 eV of that comes from how the measured ones are defined. Changes within a host were good to 28%, and those over 0.1 eV had the right sign in 96% of pairs. Ten phonon energies were 37% too low, largely as they leave out the ions beyond the cell.", "light": "Missed. All 16 energies were too low, by 0.45 eV on average (17%; DD-r²SCAN's missed by 12% and HISS's by 11%) and by up to 1.3 in ZnO, though changes over 0.2 eV within a host all had the right sign. Ten widths in GaN were within 11% on average, but their order was unreliable.", "cross_sections": "Missed badly. 30 of 44 got a value. The 16 that release under three times their relaxation energy were off by a median factor of 10, and by up to 10⁵. The other 14 were off by a median factor of about 6,000, and by up to 10¹⁰ or more, nearly all too low, as were all 7 at attractive centres.", "barriers": "Missed. The cross-sections' own had a value for only 11, which missed by 0.02 eV on average, or as much as their size. Of the 16 classical barriers on the curves, 8 were under 0.1 eV, and the rest were 0.12 to 2.3 eV. So a high barrier or a small cross-section here doesn't show that the real capture is slow."}, "known_error": "A random sample, of 69 levels of 25 defects, was repeated in HSE06 in a cell about twice as large, at one k-point. In gaps over 2 eV the levels moved by 0.3% of the gap on average, the relaxation energies by 1.5% of their mean and the barriers by 5% of theirs. In narrower gaps those were 1.3%, 7% and 27%, the last mostly in a few cases. Cross-sections typically moved under twofold, but at worst by over 10⁵ (in Ge). By the later, fuller set of those repeats, about one in nine distances between the minima, and one in seven Huang–Rhys factors, moved by 10% or more. Searching 26 crossings in all coordinates changed their barriers by about 20% of their mean, and lowered 5 by over 0.1 eV. In a small cell, VASP's HSE06 repeated 172 sums of the two relaxation energies to 0.3% of their mean in the wider gaps, and to 0.5% in the narrower. In one more it ended in another electronic state, and was 55% higher. A barrier that rests on an extended curve is rough. Searching 61 defects again, with three times the random moves, found a lower state at 7 of their 183 stable charges (4%).", "definitions": "Q is the mass-weighted distance along the straight line from the higher charge's minimum (x = 0) to the lower's (x = 1). A charge's relaxation energy is its energy at the other's structure above its own minimum. Its phonon energy is from the cell's curvature along Q about that minimum, and its Huang–Rhys factor counts the phonons in its relaxation. A barrier on the curves is the least classical energy at which the two states meet, with the carrier at its band's edge. Tunnelling or a crossing off the line can make a real activation energy far lower, and a repulsive centre's field adds to it. Marcus's is (released − λ)²/4λ, for the mean relaxation energy λ, where the two are within twofold. A capture is inverted if it releases more than the final charge's relaxation energy. Light's energies are vertical ones, between the level and that band's edge. They're given where they lie in the gap and both charges keep the carrier on the defect, and don't show that it glows. A width is at half height, for a Gaussian. It takes one vibration along the line for all those in the cell, and so is narrower than they would give wherever soft and stiff ones both take part. A cross-section is for direct capture by many phonons alone, into one final structure, and is the coefficient over √(3kT/m), with the density-of-states mass. It leaves out capture through excited or hydrogen-like states, other vibrations, Auger capture and light, so a real one can be far larger. The carrier is taken to be in its band, though many oxides trap holes by themselves. A host's atom between the sites, with an empty site beside it, has sometimes just swung aside by about 1 Å, with its bonds whole. A small v is a vacancy.", "notes_with_values_in_HSE06_unless_they_name_another_method": ["Some of these results are doubtful; see the notes after them."], "band_gap_eV": {"HSE06": 3.21, "DD-r²SCAN": 3.69, "HISS": 4.06, "r²SCAN": 2.36}, "level_above_valence_band_eV": {"HSE06": 0.16, "DD-r²SCAN": 0.25, "HISS": 0.51, "r²SCAN": -0.51}, "distance_between_the_minima_u½Å": {"HSE06": 7.28, "DD-r²SCAN": 7.29, "HISS": 7.28, "r²SCAN": 2.18}, "longest_move_of_an_atom_Å": {"HSE06": 0.58, "DD-r²SCAN": 0.58, "HISS": 0.62, "r²SCAN": 0.16}, "part_of_each_relaxation_energy_from_ions_beyond_the_cell_eV": 0.14, "states": [{"charge": 3, "net_spin_μB": 0, "structure_in_HSE06": "One As lies 0.85 Å from a 4-fold site of N, with 2 N at 1.90 to 2.07 Å, 2 Ga at 2.31 to 2.40 Å and 1 Cd at 2.67 Å. One Cd lies 0.59 Å from a 4-fold site of Ga, with 3 N at 2.08 to 2.15 Å and 1 As at 2.67 Å. Those two atoms are 2.67 Å apart. Of the host's other atoms, these have drawn apart: N–Ga from 1.95 to 2.73 Å and N–Ga from 1.95 to 3.25 Å.", "relaxation_energy_eV": {"HSE06": 0.58, "DD-r²SCAN": 0.55, "HISS": 0.77, "r²SCAN": 0.35}, "phonon_energy_meV": {"HSE06": 23, "DD-r²SCAN": 22, "HISS": 27, "r²SCAN": 21}, "Huang_Rhys_factor": {"HSE06": 21.0, "DD-r²SCAN": 20.0, "HISS": 25.0, "r²SCAN": 11.0}}, {"charge": 2, "net_spin_μB": 1, "structure_in_HSE06": "One As lies 0.69 Å from a 4-fold site of N, with 1 N at 1.92 Å, 2 Ga at 2.34 to 2.35 Å and 1 Cd at 2.52 Å. One Cd lies 0.90 Å from a 4-fold site of Ga, with 3 N at 2.08 to 2.18 Å, 1 As at 2.52 Å and 1 Ga at 2.66 Å. Those two atoms are 2.52 Å apart. Of the host's other atoms, these have drawn apart: N–Ga from 1.95 to 2.99 Å.", "relaxation_energy_eV": {"HSE06": 2.13, "DD-r²SCAN": 2.28, "HISS": 2.44, "r²SCAN": 0.46}, "phonon_energy_meV": {"HSE06": 27, "DD-r²SCAN": 28, "HISS": 31, "r²SCAN": 23}, "Huang_Rhys_factor": {"HSE06": 75.0, "DD-r²SCAN": 78.0, "HISS": 76.0, "r²SCAN": 15.0}}], "electron_capture": {"reaction": "As_N–Cd_Ga(+3) + e⁻ → As_N–Cd_Ga(+2)", "centre": "attractive", "energy_released_eV": {"HSE06": 3.06, "DD-r²SCAN": 3.44, "HISS": 3.55, "r²SCAN": 2.88}, "barrier_rests_on_an_extended_curve_in": "HSE06, DD-r²SCAN and r²SCAN", "barrier_on_the_curves_eV": {"HSE06": "0.3 to 0.5, by where the extension begins", "DD-r²SCAN": "0.4 to 0.7, by where the extension begins", "r²SCAN": "over 2.5"}, "Marcus's_barrier_eV": {"r²SCAN": "over 2.5"}, "emitted_light_eV": {"HSE06": 0.93, "DD-r²SCAN": 1.16, "HISS": 1.11}, "its_width_at_0_K_eV": {"HISS": 0.36}, "doubts_on_the_cross_section": "An attractive centre often captures much faster through its hydrogen-like states.", "direct_multiphonon_cross_section_at_300_K_cm²": {"HISS": 3.9e-19}, "in_HSE06": {"coupling_eV_per_u½Å": 0.021, "coupling_taken_at": "As_N–Cd_Ga(+2)", "Sommerfeld_factor_at_300_K": 22.0}}, "hole_capture": {"reaction": "As_N–Cd_Ga(+2) + h⁺ → As_N–Cd_Ga(+3)", "centre": "repulsive", "energy_released_eV": {"HSE06": 0.16, "DD-r²SCAN": 0.25, "HISS": 0.51, "r²SCAN": -0.51}, "barrier_on_the_curves_eV": {"HISS": 0.07}, "Marcus's_barrier_eV": {"r²SCAN": 0.52}, "absorbed_light_that_frees_the_carrier_eV": {"HSE06": 2.28, "DD-r²SCAN": 2.53, "HISS": 2.95}, "doubts_on_the_cross_section": "In HSE06, DD-r²SCAN and HISS the curves cross close to the minimum at which the coupling was taken, where a coupling that is linear in the move vanishes, so the cross-section may be off tenfold or more, mostly by being too small. A point charge overstates the repulsion of so heavy or weakly screened a carrier.", "direct_multiphonon_cross_section_at_300_K_cm²": {"HSE06": 1.2e-21, "DD-r²SCAN": 1.7e-20, "HISS": 2.9e-20}, "its_range_among_the_hybrids_in_decades": 1.4, "in_HSE06": {"coupling_eV_per_u½Å": 0.039, "coupling_taken_at": "As_N–Cd_Ga(+2)", "Sommerfeld_factor_at_300_K": 7.2e-05, "coefficient_at_300_K_cm³_per_s": 1.2e-14, "cross_section_cm²": {"150 K": "under 1e-24", "450 K": 3.3e-20}, "its_activation_energy_near_300_K_eV": 0.25}}, "agreement_between_methods": {"the_level_lies": {"in the gap's lower half": "HSE06, DD-r²SCAN and HISS", "outside the gap": "r²SCAN"}, "the_lower_barrier_on_the_curves_is": {"the hole's": "HISS and r²SCAN"}, "the_electron's_capture_is": {"inverted": "HSE06, DD-r²SCAN, HISS and r²SCAN"}, "the_hole's_capture_is": {"not inverted": "HSE06, DD-r²SCAN, HISS and r²SCAN"}, "range_of_λ_among_the_hybrids_as_percent_of_its_mean": 17}, "atoms_in_HSE06": {"orbital_that_takes_the_carrier": "By Löwdin's projections at x = 0.4 and one k-point, which can make like atoms differ, it has 38% on As1 (mostly p), 18% on N2 (mostly p) and 6% on Ga5 (mostly p), and 5% on the half of the atoms that is furthest from the defect.", "bonds_and_near_distances_that_change_most_Å_from_+3_to_+2": ["N2–As1 2.074 → 3.104", "N2–Ga7 2.726 → 1.969", "Ga2–N5 2.399 → 2.799", "Ga4–As1 2.988 → 3.335", "Ga2–Ga8 2.709 → 2.912", "Ga3–Cd1 2.817 → 2.663"], "columns": "atom | place at x = 0, in Å from the defect's middle | move to x = 1, in Å | moments at x = 0 and 1, in μB | Bader charges likewise", "nearest_atoms": ["As1 | -1.13 -0.19 -0.68 | 0.32 -0.03 0.34 | 0.00 0.41 | 0.37 -0.03", "Cd1 | 1.13 0.19 0.68 | 0.24 0.11 0.13 | 0.00 0.07 | 0.95 0.93", "N1 | -0.14 1.43 -0.53 | 0.18 0.08 0.10 | 0.00 0.06 | -1.51 -1.48", "N2 | -2.36 0.03 -2.34 | -0.24 0.04 -0.52 | 0.00 0.08 | -1.55 -1.65", "N3 | 2.49 -1.01 -0.33 | 0.02 0.00 -0.01 | 0.00 0.03 | -1.61 -1.61", "N4 | 0.60 0.06 2.69 | 0.00 0.00 0.05 | 0.00 0.04 | -1.62 -1.62", "Ga1 | -2.97 0.28 0.64 | 0.07 -0.04 -0.04 | 0.00 0.03 | 1.52 1.51", "Ga2 | -0.79 -0.99 -2.92 | -0.14 0.10 0.32 | 0.00 0.03 | 1.60 1.54", "Ga3 | 3.93 -0.01 0.44 | 0.05 -0.01 -0.03 | 0.00 0.00 | 1.69 1.67", "Ga4 | -2.60 1.99 -2.10 | -0.01 -0.09 -0.08 | 0.00 0.01 | 1.70 1.70", "Ga5 | -0.95 -2.93 0.50 | 0.01 -0.01 0.03 | 0.00 0.04 | 1.59 1.58", "Ga6 | 2.51 2.95 0.56 | -0.03 0.00 -0.03 | 0.00 0.01 | 1.59 1.59", "Ga7 | -2.56 0.06 -5.06 | -0.04 0.00 0.23 | 0.00 0.01 | 1.64 1.70", "N5 | -0.94 -0.90 -5.31 | -0.04 0.02 -0.09 | 0.00 0.00 | -1.71 -1.70", "Ga8 | -0.98 -2.85 -4.88 | -0.01 0.10 0.04 | 0.00 0.00 | 1.70 1.70"]}, "curves_in_HSE06": {"columns": "x | Q in u½Å | the cell's energy in eV above its own minimum, of As_N–Cd_Ga(+3) | of As_N–Cd_Ga(+2). Brackets mark a point that the curve leaves out, as one charge's electrons are changing their state there or before it, and a dash one that wasn't obtained.", "points": ["-0.52 | -3.79 | 2.670 | –", "-0.45 | -3.25 | 1.622 | (4.181)", "-0.31 | -2.28 | 0.581 | (3.047)", "0.00 | 0.00 | 0.000 | (1.983)", "0.20 | 1.46 | 0.074 | 1.470", "0.40 | 2.91 | 0.187 | 0.953", "0.60 | 4.37 | 0.266 | 0.496", "0.80 | 5.82 | 0.320 | 0.148", "1.00 | 7.28 | 0.441 | 0.000", "1.21 | 8.77 | 0.834 | 0.230", "1.32 | 9.61 | 1.299 | 0.639", "1.45 | 10.55 | 2.155 | 1.451", "1.57 | 11.41 | 3.393 | 2.663"]}, "host_crystal": {"primitive_cell_Å": ["3.1839 0.0000 0.0000", "-1.5920 2.7574 0.0000", "0.0000 0.0000 5.1846"], "supercell_matrix": [[3, -1, 1], [-2, -3, 2], [1, -2, -2]], "nearest_image_Å": 12.6, "means_over_directions_in_r²SCAN": {"optical_permittivity": 5.43, "static_permittivity": 9.95, "mean_longitudinal_optical_phonon_meV": 91}, "masses_of_one_band_and_valley_in_HSE06": {"electron": {"density_of_states": 0.2, "harmonic_mean": 0.2}, "hole": {"density_of_states": 1.4, "harmonic_mean": 0.51}}}, "notes_on_the_results": {"notes_with_values_in_HSE06_unless_they_name_another_method": ["This As_N–Cd_Ga(+3) lies 0.77 eV above the lowest that was found at that charge, and so is metastable. The level between the two charges' lowest states is at 0.92 eV from the valence band's edge.", "The search for starts, in HSE06 or r²SCAN, met a state well under its own lowest As_N–Cd_Ga(+3), at this charge or another, in which the host had rearranged further or another defect had formed. That state wasn't taken as a start.", "As_N–Cd_Ga(+2) is never the lowest charge (a negative U), by at least 0.50 eV: +3 and +1 are equal at 0.42 eV from the valence band's edge.", "In HSE06, DD-r²SCAN and HISS the charge correction of As_N–Cd_Ga(+3) is large or fits poorly, so the level is less sure.", "In HSE06 and DD-r²SCAN the range of the electron's barrier includes an extension from a point at which two orbitals seem to mix, which tends to be too high.", "In HSE06 and DD-r²SCAN the curves leave out one or more points at or between the minima, from where the energy or slope breaks from their trend, so barriers beyond that are less sure.", "In HISS the carrier moves to other atoms on the way to the conduction band, and the curves follow it. Its first orbital might give a lower barrier.", "In HISS an atom moves by over 0.6 Å, so one straight vibration describes the change only roughly.", "In r²SCAN an atom ended over 0.25 Å from its start, so the values are for another structure than HSE06's.", "In r²SCAN the level lies outside the gap, so one of the two charges would give up its carrier to a band."]}, "run_times": ["HSE06 relaxation and search for lower electronic states in our DFT code, 4 runs (156 atoms): 27 to 32 s each on one H100.", "HSE06 in our DFT code: both charges' relaxations, the points of both curves, and the searches for lower electronic states (156 atoms): 214 s on one H100.", "HSE06 relaxation of the perfect supercell, and band edges in the primitive cell, in our DFT code (156 atoms): 19 s on one H200.", "HSE06 electron–phonon couplings with the band edges in our DFT code (156 atoms): 130 s on one H100.", "DD-r²SCAN in our DFT code: both charges' relaxations, the points of both curves, and the searches for lower electronic states (156 atoms): 340 s on one H100.", "DD-r²SCAN relaxation of the perfect supercell, and band edges in the primitive cell, in our DFT code (156 atoms): 17 s on one H200.", "HISS in our DFT code: both charges' relaxations, the points of both curves, and the searches for lower electronic states (156 atoms): 313 s on one H100.", "HISS relaxation of the perfect supercell, and band edges in the primitive cell, in our DFT code (156 atoms): 28 s on one H200.", "r²SCAN in our DFT code: both charges' relaxations, the points of both curves, and the searches for lower electronic states (156 atoms): 966 s on 32 vCPUs (Intel Xeon 6975P-C).", "r²SCAN relaxation of the perfect supercell, and band edges in the primitive cell, in our DFT code (156 atoms): 12 s on one H200."]}